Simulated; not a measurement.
{"material": "P4₂/mnm RuO₂(100) on Fm-3m NiSi₂(110)", "family": "joints between two conductors", "design": {"substrate": "NiSi2", "film": "RuO2", "fit": 1}, "method": "One abrupt interface between two stoichiometric slabs in vacuum, at 0 K, with the film strained to the substrate. Indices are on the axes of each space group's standard setting. Each crystal was relaxed beforehand in r²SCAN+rVV10 in VASP. The learned potential PET-MAD ranked its faces and endings, and with D3 chose the arrangement, and but for magnetic metals and some other magnets set the film's thinning and inner displacements and each slab's far face, which DFT holds as they are. r²SCAN+rVV10 in our DFT code (PAW, 480 eV, dipole correction) relaxed up to 6 Å on each side of the interface, and the same atoms of each slab alone, for up to three pairs of endings. The values are those of the pair with the highest work of separation less the cost of its two cuts, which is the potential's less what the bare slabs gain in DFT.", "check_against_measurements": {"summary": "The works were compared with published values for 30 pairs. The 6 pairs of solid elements, whose values rest on estimated surface energies, were 0.27 J/m² off (root mean square), but the 24 of a metal on a carbide, nitride or boride, mostly measured as liquid drops and then raised by 28% (the median by which the solid metals' calculated surface energies exceed their liquids' measured surface tensions), were 1.3 J/m² too high on average, and their differences hardly beat predicting none (1.15 against 1.26 J/m²). The work functions of 41 faces, nearly all of elements, were 0.31 eV off, and 0.11 eV too low on average. Works between other compounds, and the distance, are unchecked. About a fifth of the library was added after this comparison: most of its magnets, ordered alloys and semimetals, every crystal of over 24 atoms, and those with Pr, Nd or a noble gas.", "properties": {"work of separation": {"bar": "missed, with an error in a change of 1.18 J/m², against a bar of 0.45 and 1.44 for predicting no change", "least_change_taken_as_resolved": "1.45 J/m²"}, "contact potential": {"bar": "missed, with an error in a change of 0.41 eV, against a bar of 0.30 and 0.82 for predicting no change", "least_change_taken_as_resolved": "0.45 eV"}}}, "warnings": ["Nothing tests how far the two crystals would react in time, or whether this interface could be grown. Other faces, endings or oxygen contents can give very different values."], "caution": "Some of these results are doubtful; see the notes after them.", "substrate": {"formula": "NiSi2", "space_group": "Fm-3m", "lattice_lengths_A": [5.375, 5.375, 5.375], "face": "(110)", "cells_in_the_ending": 1, "outer_planes_before_relaxing": "NiSi₂, NiSi₂ at 1.9 Å", "on_the_relaxed_bare_face": "each element's outermost atom lies at a depth of 0.0 Å for Si and 0.1 Å for Ni", "bare_work_function_eV": 4.7}, "film": {"formula": "RuO2", "space_group": "P4_2/mnm", "lattice_lengths_A": [4.469, 4.469, 3.11], "face": "(100)", "cells_in_the_ending": 1, "outer_planes_before_relaxing": "O, Ru at 0.9 Å, O at 1.7 Å, O at 2.2 Å", "on_the_relaxed_bare_face": "each element's outermost atom lies at a depth of 0.0 Å for O and 0.9 Å for Ru", "note": "The lattice lengths are the unstrained crystal's, and the bare levels the strained film's.", "bare_work_function_eV": 5.78}, "fit": "3 cells of RuO₂(100) on 2 of NiSi₂(110), with [01-1] along [001], in 40.9 Å² and 96 atoms; the film is strained by −0.2% and −1.8% in the plane and +1.5% along its normal", "values": {"work_of_separation_J_per_m2": 2.92, "shortest_distance_across_A": 1.64, "contact_potential_eV": 1.08}, "standard_errors": {}, "definitions": {"work_of_separation_J_per_m2": "The energy to part the interface into two relaxed slabs, with the film still strained.", "shortest_distance_across_A": "The shortest distance between an atom of the substrate and one of the film.", "contact_potential_eV": "The film's work function less the substrate's, on the bare faces that join."}, "search": ["the learned potential PET-MAD, with D3's dispersion, relaxed 32 placings, and has a work of separation of 2.83 J/m² for this one", "NiSi₂ ends, before relaxing and in one cell of its face, in NiSi₂, NiSi₂ at 1.9 Å", "RuO₂ ends, before relaxing and in one cell of its face, in O, Ru at 0.9 Å, O at 1.7 Å, O at 2.2 Å"], "other_endings": [], "bonding": "shortest distance across 1.64 Å (O–Si, the film's atom first); contacts within 1.17 times their covalent radii and 0.7 Å of both atoms' shortest: O–Si 12.2 per nm² at 1.64–1.77 Å, O–Ni 2.4 per nm² at 1.94 Å, Ru–Si 4.9 per nm² at 2.28–2.41 Å, Ru–Ni 4.9 per nm² at 2.62–2.72 Å", "structure": {"cell_A": [[0.0, 5.375, 0.0], [-7.601, 0.0, 0.0], [0.0, 0.0, 40.32]], "symbols": "Ni Si Si Ni Si Si Ni Si Si Ni Si Si Ni Si Si Ni Si Si Ni Si Si Ni Si Si Ni Si Si Ni Si Si Ni Si Si Ni Si Si Ni Si Si Ni Si Si O Ru O O Ru O O Ru O O Ru O O Ru O O Ru O O Ru O O Ru O O Ru O O Ru O O Ru O O Ru O O Ru O O Ru O O Ru O O Ru O O Ru O O Ru O", "substrate_atoms": 42, "positions_from_the_learned_potential_A": [[-3.8, 0.0, 7.3], [-1.9, 1.43, 7.19], [-1.9, 3.95, 7.19], [-1.9, 2.69, 9.24], [-3.8, 4.03, 9.08], [-3.8, 1.35, 9.08], [-3.8, 0.0, 11.03], [-1.9, 1.33, 11.03], [-1.9, 4.05, 11.04], [-1.9, 2.69, 12.91], [-3.8, 4.03, 12.91], [-3.8, 1.34, 12.91], [-3.78, 5.37, 14.78], [-1.9, 1.34, 14.85], [-1.89, 4.02, 14.82], [-1.9, 2.66, 16.73], [-3.78, 4.01, 16.66], [-3.89, 1.34, 16.72], [-3.95, 5.31, 18.47], [-1.91, 1.07, 18.41], [-1.97, 4.03, 18.64], [-7.6, 0.0, 7.3], [-5.7, 1.43, 7.19], [-5.7, 3.95, 7.19], [-5.7, 2.69, 9.24], [-7.6, 4.03, 9.08], [-7.6, 1.35, 9.08], [-0.0, 0.0, 11.03], [-5.7, 1.33, 11.03], [-5.7, 4.05, 11.04], [-5.7, 2.69, 12.91], [-7.6, 4.03, 12.91], [0.0, 1.34, 12.91], [-0.02, 0.0, 14.78], [-5.7, 1.32, 14.79], [-5.71, 4.06, 14.78], [-5.72, 2.72, 16.59], [-7.6, 4.02, 16.7], [-7.54, 1.34, 16.72], [-7.51, 0.02, 18.51], [-5.44, 1.17, 19.82], [-5.47, 3.68, 18.6], [-6.63, 2.41, 33.13], [-7.55, 3.78, 32.22], [-5.72, 3.68, 31.37], [-0.67, 2.77, 30.8], [-7.51, 1.16, 29.94], [-6.75, 4.92, 29.08], [-6.74, 2.23, 28.53], [-7.51, 3.84, 27.67], [-5.75, 3.65, 26.79], [-0.68, 2.75, 26.27], [-7.52, 1.15, 25.4], [-6.76, 4.91, 24.54], [-6.76, 2.21, 23.97], [-7.51, 3.83, 23.1], [-5.73, 3.63, 22.34], [-0.69, 2.88, 21.53], [-0.07, 1.17, 20.81], [-6.7, 4.05, 19.65], [-1.56, 4.2, 33.13], [-2.49, 0.2, 32.22], [-0.66, 0.1, 31.37], [-3.2, 4.56, 30.8], [-2.44, 2.95, 29.94], [-1.68, 1.34, 29.08], [-1.68, 4.03, 28.53], [-2.44, 0.25, 27.67], [-0.69, 0.07, 26.79], [-3.22, 4.55, 26.27], [-2.44, 2.96, 25.4], [-1.67, 1.35, 24.55], [-1.7, 4.04, 23.96], [-2.44, 0.32, 23.11], [-0.63, 0.09, 22.26], [-3.17, 4.7, 21.65], [-2.49, 3.12, 20.79], [-1.9, 1.39, 20.02], [-4.09, 0.61, 33.13], [-5.02, 1.99, 32.22], [-3.19, 1.89, 31.37], [-5.74, 0.98, 30.8], [-4.97, 4.74, 29.94], [-4.21, 3.13, 29.08], [-4.21, 0.44, 28.53], [-4.98, 2.04, 27.67], [-3.22, 1.86, 26.79], [-5.75, 0.96, 26.27], [-4.99, 4.74, 25.4], [-4.22, 3.13, 24.57], [-4.21, 0.45, 23.99], [-4.94, 2.07, 23.18], [-3.18, 1.99, 22.33], [-5.65, 0.98, 21.53], [-4.9, 4.53, 20.8], [-4.62, 2.64, 19.74]], "relaxed_positions_A": [[-3.8, 0.0, 7.3], [-1.9, 1.43, 7.19], [-1.9, 3.95, 7.19], [-1.9, 2.69, 9.24], [-3.8, 4.03, 9.08], [-3.8, 1.35, 9.08], [-3.8, 0.0, 11.03], [-1.9, 1.33, 11.03], [-1.9, 4.05, 11.04], [-1.9, 2.69, 12.91], [-3.8, 4.03, 12.91], [-3.8, 1.34, 12.91], [-3.79, 5.37, 14.78], [-1.91, 1.35, 14.85], [-1.9, 4.02, 14.83], [-1.92, 2.67, 16.75], [-3.82, 3.99, 16.67], [-3.91, 1.36, 16.7], [-3.97, 5.35, 18.44], [-1.97, 1.11, 18.46], [-2.02, 4.04, 18.67], [-7.6, 0.0, 7.3], [-5.7, 1.43, 7.19], [-5.7, 3.95, 7.19], [-5.7, 2.69, 9.24], [-7.6, 4.03, 9.08], [-7.6, 1.35, 9.08], [-0.0, 0.0, 11.03], [-5.7, 1.33, 11.03], [-5.7, 4.05, 11.04], [-5.7, 2.69, 12.91], [-7.6, 4.03, 12.91], [0.0, 1.34, 12.91], [-0.04, 0.0, 14.77], [-5.72, 1.32, 14.81], [-5.73, 4.05, 14.8], [-5.77, 2.7, 16.61], [-7.63, 4.03, 16.71], [-7.58, 1.33, 16.77], [-7.6, -0.03, 18.55], [-5.32, 1.2, 19.91], [-5.48, 3.69, 18.59], [-6.55, 2.43, 33.18], [-7.47, 3.8, 32.26], [-5.64, 3.7, 31.42], [-0.59, 2.79, 30.84], [-7.43, 1.18, 29.98], [-6.66, 4.94, 29.12], [-6.66, 2.26, 28.57], [-7.43, 3.86, 27.71], [-5.67, 3.67, 26.83], [-0.6, 2.78, 26.31], [-7.44, 1.16, 25.44], [-6.68, 4.93, 24.58], [-6.69, 2.23, 24.03], [-7.42, 3.85, 23.15], [-5.65, 3.62, 22.39], [-0.59, 2.87, 21.61], [0.02, 1.2, 20.86], [-6.69, 4.03, 19.66], [-1.48, 4.22, 33.18], [-2.4, 0.22, 32.26], [-0.57, 0.12, 31.42], [-3.12, 4.58, 30.84], [-2.36, 2.97, 29.98], [-1.6, 1.36, 29.12], [-1.6, 4.05, 28.57], [-2.36, 0.27, 27.71], [-0.6, 0.09, 26.83], [-3.14, 4.57, 26.31], [-2.36, 2.97, 25.44], [-1.59, 1.37, 24.57], [-1.61, 4.05, 24.0], [-2.37, 0.33, 23.15], [-0.58, 0.08, 22.27], [-3.14, 4.7, 21.72], [-2.42, 3.17, 20.88], [-1.84, 1.42, 20.07], [-4.01, 0.64, 33.18], [-4.94, 2.01, 32.26], [-3.11, 1.91, 31.42], [-5.66, 1.0, 30.84], [-4.89, 4.76, 29.98], [-4.13, 3.15, 29.12], [-4.13, 0.46, 28.57], [-4.9, 2.07, 27.71], [-3.14, 1.88, 26.83], [-5.67, 0.98, 26.31], [-4.91, 4.75, 25.45], [-4.14, 3.15, 24.61], [-4.12, 0.45, 24.05], [-4.87, 2.08, 23.23], [-3.11, 1.98, 22.35], [-5.59, 1.01, 21.61], [-4.91, 4.53, 20.86], [-4.6, 2.7, 19.77]], "largest_force_eV_per_A": 0.027}, "notes_on_the_results": {"warnings": ["The joined cell has rearranged, moving an atom of Si in NiSi₂ by 1.4 Å, and another search could end elsewhere.", "The crystals have begun to react or mix, and the values include that. These atoms have lost at least half of their shortest bonds to their own crystal, and are bonded to the other: 1 O of RuO₂ (from Ru to Si)."]}, "run_times": ["structure search with the learned potential PET-MAD and D3 (96 atoms): 177 s on 16 vCPUs (Intel Xeon).", "r²SCAN+rVV10 relaxation of a slab in our DFT code, 3 runs (42 to 96 atoms): 37 to 217 s each on 16 vCPUs (AMD EPYC).", "r²SCAN+rVV10 single point of a slab in our DFT code, 3 runs (42 to 96 atoms): 18 to 163 s each on 16 vCPUs (AMD EPYC)."]}